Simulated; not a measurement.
{"formula": "BaIrO3", "space_group": "C2/m", "property": "plasma frequency and Fermi velocity", "method": {"name": "r²SCAN", "program": "The DFT code and BoltzTraP2 26.3.1", "known_error": "In our tests on 28 metals, its plasma frequencies missed the measured ones by 13% in the median and were mostly too high, most of all in the magnets Fe and FeSn, at 1.7 and 2.6 times the measured."}, "notes": ["BoltzTraP2 interpolated the bands from 1057 irreducible k-points. The sums over the Fermi surface are at 300 K, without spin–orbit coupling. The plasma frequency is Drude's, unscreened. All electrons are taken to have one mean free path λ, which isn't calculated. Correlations that make electrons heavier are left out.", "These are the figures of the magnetic order that is given, and can change much with that order.", "The remaining notes are on the crystal's structure and ground state.", "A real form can lie above another if it is made at high pressure or temperature. DFT can also misrank two forms, as r²SCAN puts rutile above anatase, and hcp Co above bcc.", "Without a U, r²SCAN can turn an insulating oxide or halide with moments into a metal.", "r²SCAN can give a metal moments that are too large, or that the real one lacks, and can choose the wrong order."], "caution": "The crystal's structure or ground state is in some doubt; see the notes after the results.", "values": {"plasma_frequency_eV": 0.49, "rms_fermi_velocity_1e5_m_per_s": 0.64, "resistivity_times_mean_free_path_1e-16_ohm_m2": 149, "lowest_plasma_frequency_eV": 0.35, "highest_plasma_frequency_eV": 0.63, "resistivity_times_mean_free_path_along_best_axis_1e-16_ohm_m2": 83.4, "resistivity_times_mean_free_path_along_worst_axis_1e-16_ohm_m2": 452}, "structure": {"cell": {"a": 10.096, "b": 5.751, "c": 14.897, "beta": 103.36}, "sites": [["Ba", "4i", 0.1342, 0, 0.4265], ["Ba", "4i", 0.2709, 0, 0.7482], ["Ba", "4i", 0.3523, 0, 0.0763], ["Ir", "2a", 0, 0, 0], ["Ir", "2d", 0, 0.5, 0.5], ["Ir", "4i", 0.0361, 0, 0.1742], ["Ir", "4i", 0.422, 0, 0.3257], ["O", "4i", 0.1428, 0, 0.9242], ["O", "4i", 0.2139, 0, 0.2705], ["O", "4i", 0.3855, 0, 0.5962], ["O", "8j", 0.0476, 0.2512, 0.762], ["O", "8j", 0.1024, 0.2313, 0.0938], ["O", "8j", 0.1141, 0.2602, 0.5836]], "relaxed_in": "r²SCAN", "starting_structure": "a measured one from the Crystallography Open Database"}, "ground_state": {"method": "r²SCAN", "program": "dft", "energy_above_hull_meV_per_atom": 11, "magnetic_order": "antiferromagnetic", "kind_of_order_is_decided_in_this_method": false}, "notes_on_the_results": {"notes": ["The plasma frequency is 0.63 eV along b, 0.43 along a and 0.35 normal to the ab plane, with a root mean square of 0.49.", "The resistivity times λ is 83.4 × 10⁻¹⁶ Ω m² along b, 168 along a and 452 normal to the ab plane, with a harmonic mean of 149.", "The remaining notes are on the crystal's structure and ground state.", "The crystal lies 11 meV per atom above another structure of this formula, one from our own calculations in space group Pnma.", "The magnetic order is undecided, since the lowest states are too close to rank with confidence."]}, "run_times": {"this_property": ["r²SCAN single point with band energies, 9 runs (30 atoms, 240 k-points, spin-polarised): from 4.0 min (bands at 57 k-points) to 17 min (bands at 320 k-points) on 16 vCPUs (AMD EPYC), summing to 83 min.", "BoltzTraP2, band interpolation and Boltzmann transport, 4 runs (30 atoms, 12 bands): from 3 s (57 irreducible k-points) to 6 s (1,057 irreducible k-points) on 4 vCPUs (Intel Xeon), summing to 16 s.", "Together these used 22 vCPU-hours."]}}